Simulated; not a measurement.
{"formula": "KAsO3", "space_group": "P-1", "property": "relaxed structure and formation energy", "method": {"name": "r²SCAN", "program": "dft", "known_error": "On oxides and halides in our tests, it missed measured formation enthalpies by 0.07 eV per atom and volumes by 1% on average. Its competing phases and elements may have used any of our builds. Put on one zero, their energies agreed within 0.13 meV per atom in nine of ten, but about one magnetic run in fifty ended in another state."}, "notes": ["A learned potential took the relaxation's first steps, and DFT finished it. No distortion of lower symmetry was looked for, except any that an order of spins or orbitals brings, so the crystal may be unstable against one.", "The hull is built from a list of measured and predicted phases of these elements, in the same method. Most of those were relaxed by a learned potential and then loosely by DFT, which in a few left the potential's cell as it was.", "A label such as K1 counts that element's sites, in the structure's order.", "The formation energy is relative to bcc K, black As (not its usual form) and O₂ molecules.", "The gap in r²SCAN is typically 20 to 30% too narrow, by our tests."], "values": {"formation_energy_eV_per_atom": -1.667, "energy_above_hull_meV_per_atom": 0, "cohesive_energy_eV_per_atom": 4.12, "band_gap_eV": 4.17, "gap_is_direct": true, "least_direct_gap_eV": 4.17, "density_g_per_cm3": 3.06, "volume_Å3_per_atom": 17.6, "magnetic_order": "none", "dimensions_of_bonding": 3, "is_polar": false, "nearest_neighbours_Å": {"As–O": 1.63, "K–O": 2.65}, "neighbours": {"K1": "6 O at 2.67 to 2.91 Å [KO₆ octahedron, angles 82 to 104°]", "K2": "8 O at 2.65 to 3.21 Å [2 more O at 3.73 to 3.75 Å]", "K3": "6 O at 2.68 to 3.17 Å [1 more O at 3.64 Å]", "As1, As2 and As3": "4 O at 1.63 to 1.79 Å [AsO₄ tetrahedron, angles 100 to 123°]", "O1, O2, O3, O6 and O7": "1 As at 1.64 Å and 3 K at 2.65 to 2.97 Å", "O4 and O9": "2 As at 1.78 to 1.79 Å (123 to 124° apart) and 1 K at 3.15 to 3.21 Å", "O5": "1 As at 1.63 Å and 3 K (1 at 2.67, 1 at 2.83 and 1 at 3.17 Å)", "O8": "2 As at 1.77 and 1.78 Å (124° apart)"}, "shortest_distances_of_other_pairs_Å": {"K–As": 3.39}, "lowest_mixture_of_other_formulas": [{"formula": "K5As3O10", "space_group": "P2_12_12_1", "share_of_atoms": 0.6, "formation_energy_eV_per_atom": -1.796, "structure_is_from": "the Materials Project"}, {"formula": "KAs3O8", "space_group": "C2/c", "share_of_atoms": 0.4, "formation_energy_eV_per_atom": -1.422, "structure_is_by_analogy": true}], "energy_above_that_mixture_meV_per_atom": -20}, "measured": ["Measured at 573 K: a = 7.555 Å, b = 7.555 Å, c = 10.285 Å, α = 85.91°, β = 68.94° and γ = 74.94° (Crystal Growth & Design, 2014; COD 4511756). That crystal was hot, and may have another form when cold. The relaxed one has no thermal expansion. The relaxed volume is 0.2% smaller. In the measured cell, the relaxed fractional coordinates put the farthest atom 0.38 Å from its measured place.", "Measured on KAsO3 (P21/c): volume 17.39 Å³/atom (300 K, diffraction)."], "structure": {"cell": {"a": 7.573, "b": 7.579, "c": 10.32, "alpha": 85.41, "beta": 68.82, "gamma": 73.01}, "sites": [["K", "2i", 0.09, 0.3974, 0.1609], ["K", "2i", 0.2453, 0.2618, 0.4985], ["K", "2i", 0.2704, 0.9496, 0.837], ["As", "2i", 0.1686, 0.8602, 0.206], ["As", "2i", 0.2697, 0.7632, 0.4765], ["As", "2i", 0.4749, 0.4795, 0.7984], ["O", "2i", -0.0012, 0.251, 0.7566], ["O", "2i", 0.1142, 0.6407, 0.5442], ["O", "2i", 0.1443, 0.0412, 0.1092], ["O", "2i", 0.1921, 0.9267, 0.3588], ["O", "2i", 0.2406, 0.5399, 0.8942], ["O", "2i", 0.3325, 0.8799, 0.5709], ["O", "2i", 0.4035, 0.365, 0.2374], ["O", "2i", 0.4099, 0.7136, 0.122], ["O", "2i", 0.5013, 0.3733, 0.6419]], "relaxed_in": "r²SCAN", "before_relaxation": {"source": "a calculated one from the Materials Project", "space_group": "P-1", "cell": {"a": 7.56, "b": 7.563, "c": 10.32, "alpha": 85.73, "beta": 68.75, "gamma": 73.14}, "sites": [["K", "2i", 0.0902, 0.395, 0.162], ["K", "2i", 0.246, 0.2621, 0.4969], ["K", "2i", 0.2742, 0.9599, 0.8351], ["As", "2i", 0.1687, 0.859, 0.2052], ["As", "2i", 0.2712, 0.7639, 0.4754], ["As", "2i", 0.4714, 0.481, 0.8008], ["O", "2i", 0.0001, 0.2533, 0.7552], ["O", "2i", 0.1148, 0.6401, 0.5432], ["O", "2i", 0.143, 0.0409, 0.1082], ["O", "2i", 0.1939, 0.9276, 0.3578], ["O", "2i", 0.2355, 0.5393, 0.8982], ["O", "2i", 0.3337, 0.8821, 0.5709], ["O", "2i", 0.4076, 0.3609, 0.2353], ["O", "2i", 0.4112, 0.7121, 0.1202], ["O", "2i", 0.4983, 0.3728, 0.6438]]}}, "notes_on_the_results": {"notes": ["Through its 4 O, each As shares corners with 2 As (As–O–As 123 to 124°). That count leaves out K.", "Another structure of this formula, a measured one (COD 4511758) in space group Pbcn, lies 4 meV per atom below the crystal, which counts as a tie, and its volume is about 9% smaller.", "No moments survive from a start with parallel spins.", "The band gap is direct, at Γ."]}, "run_times": {"relaxation_and_ground_state": ["The learned potential PET-MAD, first guess at the structure, which DFT may not use (30 atoms): 17 s on 4 vCPUs (AMD EPYC).", "r²SCAN single point, 2 runs (30 atoms): 16 s (18 k-points, spin-polarised) and 20 s (80 k-points) on 16 vCPUs (Intel Xeon).", "r²SCAN relaxation (30 atoms, 18 k-points, 6 steps): 11 s on 16 vCPUs (AMD EPYC).", "r²SCAN single point with band energies, 2 runs (30 atoms, 18 k-points): 18 s (bands at 92 k-points) and 19 s (bands at 15 k-points) on 16 vCPUs.", "Together these used 24 vCPU-minutes."]}}